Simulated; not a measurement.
{"formula": "SnSe", "space_group": "Pnma", "property": "the elastic constants, and the bulk, shear and Young's moduli, in a hybrid", "method": {"name": "small strains in a hybrid, starting from the crystal as relaxed in PBE0", "program": "dft", "run_in": "PBE0", "as_run": ["The DFT code strained the relaxed crystal in PBE0. Its stresses are corrected for a coarse k-mesh by runs of r²SCAN."], "by_quantity": ["bulk modulus: PBE0, Hill's mean"], "in_general": "The crystal is strained slightly along each independent direction, in the hybrid that relaxed it and its own magnetic order. Each cell's atoms are relaxed on a coarse k-mesh, and r²SCAN's change of stress on a fine one corrects for that, except in a magnetic or correlated insulator, or where a strain nearly closes r²SCAN's gap. The moduli are Hill's means at 0 K. The DFT code relaxes the crystal and each strained cell's atoms, and gives the stresses. Our own scripts combine them and fit the constants."}, "notes": ["The DFT code strained the relaxed crystal in PBE0. Its stresses are corrected for a coarse k-mesh by runs of r²SCAN."], "values": {"bulk_modulus_in_GPa": 24, "shear_modulus_in_GPa": 17, "Young's_modulus_in_GPa": 42}, "structure": {"cell": {"a": 11.681, "b": 4.134, "c": 4.635}, "sites": [["Sn", "4c", 0.1208, 0.25, 0.1204], ["Se", "4c", 0.3521, 0.25, 0.0119]], "relaxed_in": "PBE0", "starting_structure": "a calculated one from the Materials Project"}, "notes_on_the_results": {"notes": ["Elastic constants in GPa (atoms relaxed under strains of about 1%, x along a and y in the plane of a and b): C₁₁ = 41.4, C₁₂ = 8.5, C₁₃ = 10.1, C₂₂ = 70.2, C₂₃ = 28.4, C₃₃ = 30.3, C₄₄ = 31.1, C₅₅ = 17.8, C₆₆ = 17.6.", "A polycrystal, by Hill's mean: bulk modulus 24.3 GPa, shear modulus 17.5 GPa, Young's modulus 42.2 GPa, Poisson's ratio 0.21.", "Held at the hybrid's lattice and not its own, and with its atoms relaxed, r²SCAN gives a bulk modulus of 25.7 GPa and a shear modulus of 16.8 GPa."]}, "run_times": {"this_calculation": ["r²SCAN relaxation in a fixed cell for the elastic constants (8 atoms, 80 k-points, 5 steps): 38 s on 4 vCPUs (AMD EPYC).", "r²SCAN relaxation in a fixed cell for the elastic constants, 6 runs (8 atoms, 80 k-points): from 14 s (6 steps) to 19 s (5 steps) on 16 vCPUs, summing to 1.7 min.", "PBE0 relaxation in a fixed cell for the elastic constants, 6 runs (8 atoms, 30 k-points): from 95 s (3 steps) to 3.8 min (5 steps) on 16 vCPUs, summing to 15 min.", "r²SCAN single point for the elastic constants, 12 runs (8 atoms): from 6 s (30 k-points) to 9 s (80 k-points) on 4 vCPUs (AMD EPYC), summing to 93 s.", "Together these used 4.7 vCPU-hours."]}}